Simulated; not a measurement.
{"formula": "K(NH3)2NH2", "space_group": "C222_1", "property": "phonon spectrum", "method": {"name": "harmonic phonons by finite displacements in r²SCAN+rVV10", "program": "The DFT code for the forces and phonopy 4.13 for the interpolation, with our own scripts for the force constants and sums", "known_error": "In our tests of r²SCAN on insulators without moments, the highest optical frequency at Γ, without any longitudinal shift, was typically 1.3% from the measured one (91 crystals) and the entropy at 298 K 1.2% (62), with nine in ten within about 6 and 4%, but one soft polar mode was 30% too low."}, "notes": ["The force constants are from frozen waves at 6 distinct wavevectors, on a superlattice that is at least 11 Å across.", "The LO–TO splitting is from Born charges and ε∞ found by perturbation theory with r²SCAN.", "The optical frequencies at Γ are without the shift of the longitudinal modes.", "The sums over the modes are given whether or not the crystal survives to each temperature, and leave out anharmonicity and thermal expansion.", "An instability between the calculated wavevectors could be missed, as could a weak one to a uniform strain.", "The Debye temperature is that of a Debye spectrum with the same mean frequency, and can lie far from the usual one, which rests on the sound waves.", "The dispersion's lines are in the reciprocal axes of the conventional cell, and run from Γ up to the wave that doubles the primitive cell. A point with * is interpolated, which is least sure for the lowest branches, and can make a real mode imaginary. At ζ = 0 the longitudinal modes have their shift for that direction.", "Wavevectors q are in the reciprocal axes of the conventional cell. After ≡ comes the shortest equivalent one.", "The remaining notes are on the crystal's structure and ground state.", "The gap in r²SCAN+rVV10 is typically 20 to 30% too narrow, by our tests."], "caution": "Some of these results are doubtful; see the notes after them.", "values": {"has_imaginary_modes": false, "highest_frequency_cm-1": 3476, "optical_frequencies_at_gamma_cm-1": [75, 91, 100, 105, 109, 118, 120, 140, 142, 155, 157, 161, 180, 182, 190, 200, 206, 207, 217, 218, 219, 237, 246, 249, 349, 350, 366, 403, 411, 426, 480, 495, 499, 523, 556, 633, 657, 674, 705, 1171, 1175, 1183, 1223, 1521, 1551, 1651, 1653, 1656, 1666, 1680, 1684, 1685, 1690, 3172, 3176, 3194, 3204, 3377, 3378, 3403, 3404, 3409, 3412, 3455, 3462, 3465, 3465, 3466, 3475], "highest_longitudinal_frequency_at_gamma_cm-1": 3476, "frequencies_at_zone_boundary_cm-1": {"q = (1/2, 1/2, 0)": [54, 58, 84, 92, 95, 97, 108, 117, 118, 132, 133, 141, 144, 147, 174, 178, 185, 194, 205, 205, 222, 223, 224, 235, 249, 279, 287, 326, 353, 355, 407, 417, 443, 478, 484, 490, 516, 549, 640, 655, 687, 697, 1172, 1173, 1213, 1216, 1519, 1554, 1651, 1652, 1663, 1663, 1682, 1684, 1690, 1691, 3181, 3181, 3198, 3201, 3378, 3378, 3404, 3404, 3411, 3422, 3455, 3462, 3465, 3466, 3466, 3476], "q = (1, 0, 0) ≡ (0, 1, 0)": [59, 70, 83, 84, 91, 101, 102, 107, 122, 137, 141, 152, 157, 159, 174, 174, 180, 205, 206, 208, 216, 226, 230, 230, 285, 303, 311, 313, 327, 365, 406, 411, 432, 468, 481, 504, 525, 534, 631, 669, 671, 724, 1173, 1179, 1185, 1233, 1517, 1556, 1641, 1661, 1662, 1664, 1676, 1685, 1694, 1694, 3174, 3188, 3199, 3206, 3376, 3378, 3403, 3404, 3409, 3431, 3455, 3462, 3465, 3466, 3466, 3476], "q = (0, 0, 1/2)": [61, 61, 70, 70, 99, 99, 108, 108, 125, 125, 138, 138, 143, 143, 171, 171, 187, 187, 195, 195, 211, 211, 225, 225, 250, 250, 304, 304, 374, 374, 406, 406, 474, 474, 491, 491, 535, 535, 658, 658, 681, 681, 1176, 1176, 1205, 1205, 1535, 1535, 1652, 1652, 1663, 1663, 1683, 1683, 1690, 1690, 3175, 3175, 3199, 3199, 3378, 3378, 3406, 3406, 3411, 3411, 3459, 3459, 3465, 3465, 3473, 3473], "q = (1/2, 1/2, 1/2)": [63, 63, 83, 83, 104, 104, 105, 105, 122, 122, 132, 132, 157, 157, 167, 167, 190, 190, 206, 206, 212, 212, 246, 246, 256, 256, 298, 298, 369, 369, 429, 429, 455, 455, 488, 488, 529, 529, 660, 660, 669, 669, 1184, 1184, 1206, 1206, 1534, 1534, 1653, 1653, 1662, 1662, 1685, 1685, 1694, 1694, 3180, 3180, 3199, 3199, 3378, 3378, 3406, 3406, 3413, 3413, 3459, 3459, 3465, 3465, 3472, 3472], "q = (1, 0, 1/2) ≡ (0, 1, 1/2)": [78, 78, 94, 94, 99, 99, 120, 120, 123, 123, 140, 140, 151, 151, 167, 167, 189, 189, 201, 201, 213, 213, 240, 240, 293, 293, 305, 305, 366, 366, 415, 415, 466, 466, 474, 474, 548, 548, 653, 653, 668, 668, 1177, 1177, 1211, 1211, 1534, 1534, 1648, 1648, 1670, 1670, 1680, 1680, 1698, 1698, 3180, 3180, 3202, 3202, 3378, 3378, 3406, 3406, 3414, 3414, 3459, 3459, 3466, 3466, 3473, 3473]}, "dispersion_cm-1": {"(ζ, 0, 0)": {"ζ = 0": [0, 0, 0, 75, 91, 100, 105, 109, 118, 125, 140, 142, 155, 157, 162, 181, 182, 190, 200, 206, 207, 217, 219, 220, 237, 249, 273, 349, 350, 366, 403, 411, 432, 480, 495, 503, 523, 556, 633, 663, 674, 705, 1171, 1175, 1196, 1223, 1521, 1554, 1651, 1653, 1656, 1666, 1680, 1684, 1685, 1690, 3172, 3176, 3195, 3204, 3378, 3379, 3403, 3404, 3409, 3416, 3455, 3463, 3465, 3465, 3466, 3476], "ζ = 1/2*": [58, 61, 75, 81, 90, 105, 111, 113, 114, 130, 134, 139, 152, 158, 169, 178, 183, 185, 215, 216, 219, 220, 225, 239, 249, 256, 280, 345, 347, 361, 401, 417, 434, 474, 486, 494, 527, 547, 630, 659, 687, 697, 1173, 1173, 1210, 1218, 1519, 1555, 1648, 1654, 1657, 1671, 1679, 1687, 1688, 1691, 3174, 3182, 3198, 3202, 3378, 3379, 3403, 3404, 3409, 3422, 3455, 3462, 3465, 3466, 3466, 3476], "ζ = 1": [59, 70, 83, 84, 91, 101, 102, 107, 122, 137, 141, 152, 157, 159, 174, 174, 180, 205, 206, 208, 216, 226, 230, 230, 285, 303, 311, 313, 327, 365, 406, 411, 432, 468, 481, 504, 525, 534, 631, 669, 671, 724, 1173, 1179, 1185, 1233, 1517, 1556, 1641, 1661, 1662, 1664, 1676, 1685, 1694, 1694, 3174, 3188, 3199, 3206, 3376, 3378, 3403, 3404, 3409, 3431, 3455, 3462, 3465, 3466, 3466, 3476]}, "(0, ζ, 0)": {"ζ = 0": [0, 0, 0, 75, 97, 100, 105, 109, 118, 120, 140, 155, 157, 160, 161, 180, 190, 200, 204, 207, 216, 218, 219, 224, 237, 246, 263, 349, 350, 372, 411, 426, 438, 480, 495, 499, 523, 574, 653, 657, 674, 705, 1171, 1175, 1183, 1231, 1521, 1551, 1651, 1653, 1659, 1666, 1680, 1684, 1685, 1690, 3176, 3194, 3204, 3204, 3377, 3379, 3403, 3404, 3412, 3423, 3455, 3463, 3465, 3466, 3466, 3475], "ζ = 1/2*": [42, 43, 69, 85, 86, 102, 107, 112, 120, 130, 140, 143, 157, 158, 167, 176, 192, 196, 206, 214, 217, 223, 231, 231, 248, 260, 278, 342, 350, 360, 425, 427, 429, 470, 487, 490, 518, 559, 645, 662, 673, 717, 1172, 1177, 1184, 1232, 1519, 1553, 1645, 1659, 1659, 1665, 1678, 1686, 1690, 1690, 3175, 3193, 3196, 3209, 3376, 3378, 3403, 3404, 3411, 3427, 3455, 3462, 3465, 3466, 3466, 3476], "ζ = 1": [59, 70, 83, 84, 91, 101, 102, 107, 122, 137, 141, 152, 157, 159, 174, 174, 180, 205, 206, 208, 216, 226, 230, 230, 285, 303, 311, 313, 327, 365, 406, 411, 432, 468, 481, 504, 525, 534, 631, 669, 671, 724, 1173, 1179, 1185, 1233, 1517, 1556, 1641, 1661, 1662, 1664, 1676, 1685, 1694, 1694, 3174, 3188, 3199, 3206, 3376, 3378, 3403, 3404, 3409, 3431, 3455, 3462, 3465, 3466, 3466, 3476]}, "(0, 0, ζ)": {"ζ = 0": [0, 0, 0, 75, 91, 100, 106, 109, 120, 128, 140, 142, 155, 159, 161, 180, 182, 190, 202, 206, 217, 218, 219, 230, 240, 246, 249, 349, 366, 384, 403, 420, 426, 480, 497, 499, 523, 556, 633, 657, 689, 705, 1175, 1177, 1183, 1223, 1521, 1551, 1651, 1653, 1656, 1666, 1680, 1684, 1686, 1690, 3172, 3178, 3194, 3204, 3377, 3379, 3404, 3409, 3409, 3412, 3455, 3463, 3465, 3465, 3471, 3475], "ζ = 1/4*": [33, 37, 61, 76, 92, 93, 100, 118, 123, 127, 140, 142, 144, 160, 164, 174, 180, 190, 199, 203, 212, 217, 221, 229, 243, 247, 268, 336, 368, 381, 404, 412, 439, 484, 496, 509, 514, 549, 641, 665, 678, 698, 1172, 1181, 1189, 1218, 1525, 1546, 1651, 1653, 1659, 1665, 1680, 1686, 1687, 1690, 3173, 3177, 3196, 3203, 3377, 3378, 3405, 3408, 3410, 3412, 3456, 3462, 3465, 3465, 3472, 3474], "ζ = 1/2": [61, 61, 70, 70, 99, 99, 108, 108, 125, 125, 138, 138, 143, 143, 171, 171, 187, 187, 195, 195, 211, 211, 225, 225, 250, 250, 304, 304, 374, 374, 406, 406, 474, 474, 491, 491, 535, 535, 658, 658, 681, 681, 1176, 1176, 1205, 1205, 1535, 1535, 1652, 1652, 1663, 1663, 1683, 1683, 1690, 1690, 3175, 3175, 3199, 3199, 3378, 3378, 3406, 3406, 3411, 3411, 3459, 3459, 3465, 3465, 3473, 3473]}}, "density_of_states": {"bin_width_cm-1": 200, "percent_of_modes": [25, 16, 11, 6, 0, 3, 2, 3, 11, 0, 0, 0, 0, 0, 0, 4, 4, 14]}, "mean_frequency_cm-1": 1209, "mean_frequency_by_element_cm-1": {"K": 124, "N": 426, "H": 1639}, "debye_temperature_of_the_mean_frequency_K": 2319, "widest_gap_cm-1": 1474, "branch_groups": [{"branches": 38, "range_cm-1": [0, 574], "kinetic_energy_percent": {"H": 43, "N": 42, "K": 16}}, {"branches": 4, "range_cm-1": [630, 724], "kinetic_energy_percent": {"H": 96}}, {"branches": 4, "range_cm-1": [1171, 1233], "kinetic_energy_percent": {"H": 88, "N": 12}}, {"branches": 2, "range_cm-1": [1517, 1556], "kinetic_energy_percent": {"H": 92}}, {"branches": 8, "range_cm-1": [1641, 1698], "kinetic_energy_percent": {"H": 95}}, {"branches": 4, "range_cm-1": [3172, 3209], "kinetic_energy_percent": {"H": 95}}, {"branches": 2, "range_cm-1": [3376, 3379], "kinetic_energy_percent": {"H": 96}}, {"branches": 4, "range_cm-1": [3403, 3431], "kinetic_energy_percent": {"H": 94}}, {"branches": 6, "range_cm-1": [3455, 3476], "kinetic_energy_percent": {"H": 92}}], "zero_point_energy_meV_per_atom": 224.9, "vibrational_free_energy_meV_per_atom": {"50 K": 225, "100 K": 223, "200 K": 216, "298 K": 203, "600 K": 140, "1000 K": 19}, "vibrational_entropy_J_per_K_mol_atoms": {"50 K": 1.3, "100 K": 4.4, "200 K": 10.2, "298 K": 14.7, "600 K": 24.5, "1000 K": 33.3}, "isochoric_heat_capacity_J_per_K_mol_atoms": {"50 K": 2.7, "100 K": 6.4, "200 K": 10.3, "298 K": 12.3, "600 K": 15.7, "1000 K": 18.6}, "isochoric_specific_heat_at_298_K_J_per_g_K": 1.66, "mean_on_site_force_constant_N_per_m": {"K": 45, "N": 651, "H": 254}, "rms_displacement_along_one_axis_at_298_K_Å": {"K": 0.157, "N": 0.175, "H": 0.247}, "rms_displacement_along_one_axis_at_0_K_Å": {"K": 0.066, "N": 0.087, "H": 0.165}, "rms_displacement_by_axis_at_298_K_Å": {"K": {"a": 0.16, "b": 0.168, "c": 0.142}, "N": {"a": 0.181, "b": 0.17, "c": 0.175}, "H": {"a": 0.25, "b": 0.252, "c": 0.238}}}, "structure": {"cell": {"a": 6.699, "b": 9.759, "c": 6.514}, "sites": [["K", "4b", 0, 0.0619, 0.25], ["N", "4a", 0.6783, 0, 0], ["N", "8c", 0.2307, 0.1799, 0.912], ["H", "8c", 0.0818, 0.4968, 0.8783], ["H", "8c", 0.1314, 0.3426, 0.4695], ["H", "8c", 0.2072, 0.2829, 0.9378], ["H", "8c", 0.2438, 0.1649, 0.7574]], "relaxed_in": "r²SCAN+rVV10", "starting_structure": "a calculated one from the Materials Project"}, "ground_state": {"method": "r²SCAN+rVV10", "program": "dft", "energy_above_hull_meV_per_atom": 0, "magnetic_order": "none"}, "notes_on_the_results": {"notes": ["The zone's boundary is listed only where a wave doubles the cell. The softest mode there has 66% of its kinetic energy on K and 28% on N.", "The displacements are rough, since they rest on long waves that slide layers, chains or molecules past one another."]}, "run_times": {"this_property": ["r²SCAN+rVV10 single point (24 atoms, 64 k-points): 15 s on 4 vCPUs (AMD EPYC).", "r²SCAN+rVV10 single point, 165 runs: from 6 s (24 atoms, 64 k-points) to 18 s (48 atoms, 32 k-points) on 16 vCPUs, summing to 28 min.", "r²SCAN DFPT permittivity and Born charges with their ground state (24 atoms, 48 k-points, further k-points of its own for the field's response): 12 s on 16 vCPUs (AMD EPYC).", "phonopy, phonon spectrum and thermal properties from given force constants (24 atoms): 6 s on 4 vCPUs (AMD EPYC).", "phonopy, phonon density of states from given force constants (24 atoms): 3 s on 4 vCPUs (AMD EPYC).", "phonopy, phonon dispersion from given force constants (24 atoms): 2 s on 4 vCPUs (AMD EPYC).", "Together these used 7.5 vCPU-hours."]}}